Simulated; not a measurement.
{"formula": "AuRhTe2", "space_group": "R-3m", "property": "orbital make-up of the electronic states", "method": {"name": "r²SCAN+rVV10, with Löwdin's projections of the states", "program": "our DFT code", "known_error": "In our tests on 61 crystals, our DFT code and VASP agreed within 0.05 eV on a centre and 1 point on a share nine times in ten, but another choice of orbitals often changes a share by 10 to 60% of itself, and typically moves a centre by 0.1 eV, or by 0.3 for an early metal's d and 0.7 for a metal's p."}, "notes": ["Our DFT code projects the states on free atoms' orbitals, made orthogonal by Löwdin's method, and our own script averages over energy, so counts and shares are approximate.", "A shell's centre is the mean energy of the middle 80% of its filled states, over all its element's atoms, and its marks are the means around their 10% and 90% points. Its count includes its share of the bonds, so a formally empty shell has one too.", "Energies are from the Fermi level, and states are counted down to −12 eV, or −17 for Te 5s and Te 5p. A shell may have gaps between its marks, so its centre is a mean and needn't be a level. Weight in a distant band can pull a mark far out, and the centre too.", "Densities of states are of both spins, and are converged to about 5%, except beside narrow peaks and in dips. Those at the Fermi level are averaged over about 0.1 eV, so beside a steep edge they take in its tail.", "The rest of the states lies in shells that aren't named, such as most elements' outer s, or in no orbital, as between the atoms. Most metals' empty p shells aren't projected on, so their neighbours' counts and shares take in part of that weight.", "These states are calculated without spin–orbit coupling, which would split Au 5d and Te 5p."], "values": {"filled_shells": {"Au 5d": {"electrons_per_atom": 9.7, "centre_eV": -3.81, "lower_mark_eV": -5.2, "upper_mark_eV": -2.9}, "Rh 4d": {"electrons_per_atom": 8.3, "centre_eV": -3.1, "lower_mark_eV": -5.3, "upper_mark_eV": -1.6}, "Te 5s": {"electrons_per_atom": 1.8, "centre_eV": -12.18, "lower_mark_eV": -13.1, "upper_mark_eV": -8.7}, "Te 5p": {"electrons_per_atom": 4.2, "centre_eV": -3.85, "lower_mark_eV": -6.3, "upper_mark_eV": -1.1}}, "states_at_the_fermi_level_per_eV_per_atom": 0.15, "mean_states_per_eV_per_atom_in_ranges_from_the_fermi_level": {"−1.5 to 0 eV": 0.35, "−0.3 to 0 eV": 0.14, "0 to 0.3 eV": 0.18, "0 to 1.5 eV": 0.44}, "shares_at_the_fermi_level_percent": {"Te 5p": 53, "Rh 4d": 25, "Te 5s": 8, "Au 5d": 4, "the rest": 10}, "states_at_the_fermi_level_per_eV_per_atom_of_its_element": {"Au 5d": 0.025, "Rh 4d": 0.16, "Te 5s": 0.024, "Te 5p": 0.16}}, "structure": {"cell": {"a": 3.962, "c": 23.414}, "sites": [["Au", "3a", 0, 0, 0], ["Rh", "3b", 0, 0, 0.5], ["Te", "6c", 0, 0, 0.11]], "relaxed_in": "r²SCAN+rVV10", "starting_structure": "a calculated one from the Alexandria database"}, "ground_state": {"method": "r²SCAN+rVV10", "program": "our DFT code", "energy_above_hull_meV_per_atom": 136, "magnetic_order": "none"}, "notes_on_the_results": {"notes": ["Within 1.5 eV of the Fermi level the density of states, per eV and atom and averaged over about 0.1 eV, is highest (0.90) at the lower end of that range. Within 1.5 eV of the Fermi level it is lowest (0.14) at −0.10 eV.", "The remaining notes are on the crystal's structure and ground state.", "Spin–orbit coupling takes the ground state's density of states at the Fermi level from 0.15 to 0.19 per eV per atom."]}, "run_times": {"this_property": ["Our DFT code, r²SCAN+rVV10 single point with density of states (4 atoms, 11×11×11 k-mesh, 19×19×19 k-mesh for the density of states): 18 s on 16 vCPUs (Intel Xeon)."]}}